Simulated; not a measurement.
{"formula": "Cs6Au5Br", "space_group": "C2/m", "property": "electric field gradients and quadrupole couplings", "method": {"name": "r²SCAN", "program": "dft", "known_error": "These runs use's own PAW data, which differ from the ground state's."}, "notes": ["The gradients are for atoms at rest. Vzz is the tensor's principal value of largest size. A coupling is the size of eQVzz/h, for the isotope's tabulated quadrupole moment Q (Stone, IAEA, INDC(NDS)-0833, 2021). A site's number counts its element's sites in the structure's order.", "Spin–orbit coupling is left out, which can move the gradients at and beside Au. In our tests it moved some heavy elements' by next to nothing, and Bi's in Bi₂Se₃ by over half.", "The remaining notes are on the crystal's structure and ground state.", "In an intermetallic compound, boride, carbide or silicide of a transition metal, the gap in r²SCAN can be too wide as well as too narrow."], "structure": {"cell": {"a": 8.92, "b": 15.452, "c": 8.922, "beta": 109.47}, "sites": [["Cs", "4i", 0.2505, 0, 0.7493], ["Cs", "8j", 0.2496, 0.3337, 0.7499], ["Au", "2a", 0, 0, 0], ["Au", "4g", 0, 0.3336, 0], ["Au", "4h", 0, 0.1668, 0.5], ["Br", "2d", 0, 0.5, 0.5]], "relaxed_in": "r²SCAN", "starting_structure": "a calculated one from the Alexandria database"}, "values": {"sites": {"Cs1": {"Vzz_1e21_V_per_m2": -1.41, "asymmetry": 0.03, "isotope": "133Cs", "quadrupole_coupling_size_MHz": 0.117, "highest_NQR_line_MHz": 0.025}, "Cs2": {"Vzz_1e21_V_per_m2": -1.39, "asymmetry": 0.01, "isotope": "133Cs", "quadrupole_coupling_size_MHz": 0.116, "highest_NQR_line_MHz": 0.025}, "Au1": {"Vzz_1e21_V_per_m2": 0.074, "asymmetry": 0.4, "Vzz_axis": "at 45° to its shortest bond (to Cs)", "isotope": "197Au", "quadrupole_coupling_size_MHz": 0.977, "highest_NQR_line_MHz": 0.502}, "Au2": {"Vzz_1e21_V_per_m2": 0.049, "asymmetry": 0.75, "Vzz_axis": "at 40° to its shortest bond (to Cs)", "isotope": "197Au", "quadrupole_coupling_size_MHz": 0.65, "highest_NQR_line_MHz": 0.354}, "Au3": {"Vzz_1e21_V_per_m2": -0.063, "asymmetry": 0.23, "Vzz_axis": "at 54° to its shortest bond (to Cs)", "isotope": "197Au", "quadrupole_coupling_size_MHz": 0.829, "highest_NQR_line_MHz": 0.418}, "Br": {"Vzz_1e21_V_per_m2": -0.022, "asymmetry": 0.28, "isotope": "79Br", "quadrupole_coupling_size_MHz": 0.163, "highest_NQR_line_MHz": 0.082}}}, "ground_state": {"method": "r²SCAN", "program": "dft", "energy_above_hull_meV_per_atom": 55, "magnetic_order": "none"}, "notes_on_the_results": {"notes": ["By Löwdin's projections in the DFT code, Au1's d orbitals hold 9.84 electrons, and dxy + dx²−y² − (dxz + dyz)/2 − dz² is 0.00, with z along the axis of Vzz; Au2's d orbitals hold 9.84 electrons, and dxy + dx²−y² − (dxz + dyz)/2 − dz² is 0.00, with z along the axis of Vzz; Au3's d orbitals hold 9.84 electrons, and dxy + dx²−y² − (dxz + dyz)/2 − dz² is 0.00, with z along the axis of Vzz. These counts move charge from anions to cations, so they compare only between sites with like neighbours, and to about 0.03 electron. A positive imbalance makes Vzz more positive, but uneven p orbitals, which aren't counted, often outweigh it.", "The gradient at Au1, Au2 and Au3 is less sure than the known error says. Those of linear gold(I) were 11 to 38% too small, and those of square-planar gold(III) up to 1.9 mm/s off, most of all where the measured one is near zero."]}, "run_times": {"this_property": ["r²SCAN single point with electric field gradients (12 atoms, 80 k-points): 52 s on 4 vCPUs (Intel Xeon).", "r²SCAN single point (12 atoms, 80 k-points): 14 s on 16 vCPUs (Intel Xeon).", "Together these used 7.2 vCPU-minutes."]}}